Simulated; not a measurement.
{"formula": "SrSiO3", "space_group": "P2_1/c", "property": "point defect", "of": {"defect": "Sr vacancy", "site": ["Sr", "4e", 0.2151, 0.0994, 0.1256]}, "method": {"name": "r²SCAN supercell at one k-point, searched from several starting structures in PBEsol, corrected for its size, and set against HSE06's band edges", "program": "VASP 6.6.1, with our DFT code for the band edges and the permittivity, and pydefect 0.10.1 for the correction", "known_error": "This sort of defect wasn't checked systematically, but donors' levels deeper than 0.1 eV were 0.4 eV from measured ones on average, and anion vacancies' 0.6 eV, and localised holes were up to 0.8 eV too deep; formation energies were 0.5 eV off for Schottky and Frenkel pairs, nearly all in halides, and a like calculation of neutral oxygen vacancies was 0.8 eV off."}, "notes": ["The remaining notes are on the crystal's structure and ground state.", "The measured crystal that matches it was made under high pressure, and may be only metastable at normal pressure.", "A real form can lie above another if it is made at high pressure or temperature. DFT can also misrank two forms, as r²SCAN puts rutile above anatase, and hcp Co above bcc.", "The gap in r²SCAN is typically 20 to 30% too narrow, by our tests."], "caution": "Some of these results are doubtful; see the notes after them.", "structure": {"cell": {"a": 7.476, "b": 6.079, "c": 13.487, "beta": 117}, "sites": [["Sr", "4e", 0.2151, 0.0994, 0.1256], ["Sr", "4e", 0.2565, 0.5907, 0.3404], ["Si", "4e", 0.1586, 0.0881, 0.4081], ["Si", "4e", 0.4505, 0.6498, 0.1183], ["O", "4e", 0.0122, 0.6163, 0.8529], ["O", "4e", 0.0564, 0.176, 0.8997], ["O", "4e", 0.3072, 0.0898, 0.3441], ["O", "4e", 0.318, 0.0596, 0.5422], ["O", "4e", 0.3979, 0.629, 0.5471], ["O", "4e", 0.4333, 0.6737, 0.2312]], "relaxed_in": "r²SCAN", "starting_structure": "a measured one from the Crystallography Open Database"}, "values": {"host_band_gap_eV": 6.51, "stable_charges": [2, 1, -1, -2], "further_charges_may_be_stable": true, "transition_levels": [{"charges": "+2/+1", "above_valence_band_eV": 0.32, "below_conduction_band_eV": 6.18}, {"charges": "+1/-1", "above_valence_band_eV": null, "below_conduction_band_eV": null}, {"charges": "-1/-2", "above_valence_band_eV": 2.2, "below_conduction_band_eV": 4.31, "kind": "hole localised at the defect"}], "formation_energy_with_fermi_level_at_valence_band_top_eV": {"+2": 3.34, "+1": 3.66, "0": 4.37, "-1": 4.94, "-2": 7.14}, "formation_energy_with_fermi_level_in_mid_gap_eV": 0.64, "growth_for_these_energies": {"favours_the_defect": "most", "chemical_potentials_from_elements_at_0_K_eV": {"Sr": -6.06}, "in_equilibrium_with": ["O₂ gas at 1000 K and 1 bar", "solid SiO₂ from the Materials Project"]}, "opposite_growth": {"chemical_potentials_from_elements_at_0_K_eV": {"Sr": -2.16}, "in_equilibrium_with": ["elemental Si", "solid Sr₂SiO₄ from the Materials Project"], "adds_to_formation_energy_eV": 3.9}, "unpaired_electrons": {"+2": 0, "+1": 1, "-1": 1, "-2": 0}, "capture_of_a_carrier": {"charge_before": -1, "captures": "electron", "zero_phonon_line_eV": 4.31, "relaxation_energy_eV": 1.64, "mean_phonon_energy_meV": 72, "huang_rhys_factor": null, "classical_barrier_to_nonradiative_capture_eV": 1.08, "emission_peak_if_radiative_eV": 2.66, "emission_width_at_300_K_eV": 0.86}}, "ground_state": {"method": "r²SCAN", "program": "our DFT code", "energy_above_hull_meV_per_atom": 26, "magnetic_order": "none"}, "notes_on_the_results": {"notes": ["Charges from +2 to −2 were calculated, in a supercell of 80 atoms whose images lie 9.6 Å apart. There, at one mean-value k-point, away from Γ, VASP relaxed 45 defect structures with PBEsol, and then, with r²SCAN, the best at each charge that the defect held. A relaxation stops, often at its first step in the second functional, once it is predicted to gain under 4 meV more in the first or 8 meV in the second, and that gain is counted. One that runs out of steps may have up to 50 meV left. The size correction (after Kumagai and Oba) uses a static permittivity of 7.5 to 10.2 by axis. Of two sites it is on the one that is lowest at a charge of −2, by 0.29 eV in PBEsol. Its other charges were started only there, and on another site its levels may differ.", "Aligned by the mean electrostatic potential, HSE06's valence-band top lies 0.81 eV below r²SCAN's, and its conduction-band bottom 0.22 eV above r²SCAN's, whose gap is 5.48 eV with the supercell's settings. Unless it is said below, a deep level stays put while those edges move, so its depth changes by that edge's shift.", "The level (+1/−1) isn't settled, since if the localised hole comes out too deep, it comes out too near the valence band. The crossing (+1/−2) doesn't depend on that, and lies 1.16 eV above the valence-band top. At the level (−1/−2) the hole is localised on a single O (one with 1 Si and 3 Sr neighbours). Its energy is taken from the orbital that it empties, in the distorted cell with that orbital filled, since r²SCAN would spread it out, and moves with the valence-band top from r²SCAN to HSE06.", "At a charge of −2, its 8 nearest O (at first 2.50 to 3.05 Å away) move by up to 0.5 Å outwards and 0.3 Å inwards. At a charge of +1, with one unpaired electron and 71% of the atoms' spin on one O, one O atom nearby moves 3.3 Å, into the empty site, and then has 1 O at 1.36 Å. At a charge of +2, one O atom nearby moves 4.0 Å, into the empty site, and then has 2 O at 1.45 to 1.50 Å. At a charge of −1 the defect has the localised hole. 82% of its orbital is on one O, with 10% on another O nearby. The first O's bond to Si, of 1.58 Å, lengthens by 0.07 Å, and its 3 bonds to Sr, of 2.48 to 3.07 Å, lengthen by between 0.13 and 0.40 Å. The O moves 0.19 Å relative to those neighbours.", "At a charge of 0 it or the atoms near it can rearrange, but the best such structure that was found misses being stable by 0.07 eV where it comes nearest: one O atom nearby moves 1.6 Å towards the site, and then has 1 O at 1.51 Å and 1 Si at 1.71 Å, while 3 other O atoms move 0.9 to 1.2 Å.", "At a charge of −1 the defect can capture an electron from the conduction-band bottom, which frees 4.31 eV. The atoms then move, by 5.1 amu^½ Å in mass-weighted distance, and give 1.64 eV to phonons, so the emission peaks at 2.66 eV. Of that relaxation, 0.51 eV is the correction for the cell's size, mostly for the ions' polarisation beyond it. The motion and its forces are only those within the cell. By the forces that set off that motion, the phonons' mean energy is 72 meV, and so the Huang–Rhys factor is 23. That makes the band 0.81 eV wide at half its height in the cold, and 0.86 eV at 300 K. The two states' parabolas cross 1.1 eV up, which is the classical barrier to capture without light. Any error in HSE06's gap passes into these energies. Stiff modes rule the phonons' mean energy, and far softer ones the atoms' motion, so that Huang–Rhys factor can't be trusted. The electron is taken from its band's edge, though by this method it first traps itself in this crystal, by perhaps 0.17 eV, which would lower the zero-phonon line by as much. In our tests in GaN, this method's emission peaks were 0.15 to 0.9 eV too low.", "At a charge of +2 at least one starting structure didn't settle, or rearranged the whole cell, and is left out. At a charge of 0 or above, the vacancy's holes can bond the anions around it in many ways. So further starting structures brought those anions together, or moved one towards the empty site. The most promising new structures, if any, were also relaxed in r²SCAN, and count where it finds them clearly lower. A still lower one isn't ruled out.", "By this method a hole also traps itself in the perfect crystal, by 1.01 eV, so no more than the rest of its depth binds it to the defect.", "These numbers aren't settled, and are only for information. Counted from the valence-band top, the runs put the level (+1/−1) at 0.64 eV.", "O₂ is taken as no richer than at 1000 K and 1 bar, and all else is at 0 K. With the Fermi level less than 2.94 eV below the conduction-band bottom its energy is below zero, so it would form until it had pushed the Fermi level back.", "The level (+2/+1) lies inside r²SCAN's own valence band, and would leave the gap if it moved with that edge to HSE06's. By this method, the last hole at a charge of +2 is bound hardly more deeply, if at all, than one that traps itself in the perfect crystal, which gains 1.01 eV with its self-interaction avoided. So it may belong or pass to the host, and that charge may not be stable. Only the nearest neighbours are listed, so longer bonds may be left out. HSE06 often makes so wide a gap too narrow, by a few tenths of an eV or, in the widest, by over 2 eV, so levels may lie further from one edge or both than is given, and one just inside the true gap may be missed. The edges' error also passes into the formation energies of charged states, and of those with a shallow or localised carrier.", "The remaining notes are on the crystal's structure and ground state.", "The crystal lies 26 meV per atom above another structure of this formula, a measured one (COD 2006166) in space group C2/c."]}, "run_times": {"this_property": ["Our DFT code, r²SCAN single point (40 atoms, 18 k-points): 12 s on 4 vCPUs (AMD EPYC 9R45).", "Our DFT code, HSE06 single point with band energies (40 atoms, 12 k-points, bands at 1 k-point): 93 s on 16 vCPUs (Intel Xeon).", "Our DFT code, r²SCAN single point with band energies (40 atoms, 36 k-points, bands at 4 k-points): 27 s on 4 vCPUs (Intel Xeon 6975P-C).", "Our DFT code, r²SCAN DFPT Γ-point phonons, permittivity and Born charges with their ground state (40 atoms, 18 k-points, further k-points of its own for the field's response): 2.2 min on 16 vCPUs (AMD EPYC).", "pydefect, finite-size charge corrections, 38 runs: 2 to 4 s each on 4 vCPUs, summing to 89 s.", "Its runs, timed or not, include those on the perfect crystal, and any on an element, but not those behind its hull of competing phases."]}}